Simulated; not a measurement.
{"step": "Al(Me-amd)(CH3)* → Al(CH3)* + Me-amd*", "abbreviations": {"Me-amd": "N,N'-dimethylacetamidinate, C4H9N2"}, "face": "η₂-CuAl(001)", "about": "Part of a network of reactions for the thermal atomic layer deposition of CuAl on itself. The slab was cut from the crystal at rev-vdW-DF2's lattice (a = 12.064, b = 4.085, c = 6.914 Å), and is 11.3 Å thick, with its lowest 70% of atoms held and Al and Cu outermost. That cell is monoclinic, with β = 124.9°. In rev-vdW-DF2 it had the lowest surface energy of 43 endings of 6 low-index faces that aren't polar, each in its smallest cell, at chemical potentials midway between those of the film's equilibria with its two neighbouring solids. In rev-vdW-DF2's tests of this slab with Cl, CO and an adatom, a finer k-mesh than the energies' moved an energy of adsorption by up to 0.02 eV (1.6%), a wider cell (where the site was the same) by 0.01 eV (1.1%), and more held layers by 0.05 eV (3.6%), where the percentages are of those energies' mean size. The film is taken to be this form of the crystal, though it may grow in another, or be amorphous.", "method": "Plane-wave PAW DFT in our DFT code. rev-vdW-DF2 made the structures and vibrations, from starts that learned potentials proposed, and r²SCAN+rVV10, optB88-vdW and RPBE are single points on those structures. optB88-vdW is close kin to rev-vdW-DF2, so their agreement shows little, and RPBE has no dispersion, so it binds large fragments too weakly. A star marks what is adsorbed. Each fragment is alone in its cell on a clean face, where a film that grows is crowded and rough. Energies are electronic, with no zero-point energy unless they say so. The slab is Al60Cu55, with its lowest 80 atoms held, in a cell of 1.23 nm² by 30 Å, with a dipole correction. Its k-mesh is 2×2 shifted for structures and 3×3 shifted for energies, which are extrapolated from a Gaussian smearing of 0.2 eV. Each energy had a search for lower electronic states. rev-vdW-DF2's also tested for a magnet, and the other methods have spin only where it found one. Wavenumbers are with the slab held still, so by the reduced mass the stretch of a bond to one of its atoms is too low, by up to about half where that atom is much the lighter. Reactants and products are each at their lowest found, and apart, from runs that aren't among those timed here. Atoms count as bonded within 1.22 times the sum of their covalent radii plus 0.1 Å, and hollows of different stacking aren't told apart.", "search": "The learned potential PET-MAD began 32 scans, and refined the lowest, which it also tried at 24 other places. Another learned potential climbed from 32 copies of the lowest tops. DFT tried 2 of the lowest paths, and a lower one may exist. Moves between sites and conformers are taken to be faster than the step. One calculator jumped between all these structures, which is the likely cause of any warning on its trajectory's energy.", "known_errors": ["Against 15 barriers of small molecules on Ru, Rh, Ir and NiAl, derived from measurements (three are those of functionals that match molecular beams, one of them RPBE), the mean absolute error was 0.41 eV (46% of the mean size) in rev-vdW-DF2, 0.50 (55%) in r²SCAN+rVV10, 0.35 (39%) in optB88-vdW and 0.16 (18%) in RPBE. On average rev-vdW-DF2 put the 7 from the gas 0.56 eV (77%) too low, the 5 splittings on the surface 0.29 eV (31%) too low and the 3 recombinations 0.28 eV (22%) too high. In rev-vdW-DF2, 29 differences between them of over 0.2 eV (0.87 on average) were 58% off, and 86% had the right sign. So rev-vdW-DF2 missed our pass mark (0.2 eV and 25%, with differences under 50% off and 85% right in sign). RPBE met it. Trends between faces are barely tested. No measured case had a halogen, a precursor or a large ligand, or was on Mo or a silicide.", "In all 26 whole reactions that were checked against tabulated enthalpies (of metal halides, carbonyls and RuO₄), all four methods put the way from the gaseous precursor to the film too far uphill, by a mean 1.6 to 1.9 eV a molecule (47% to 57% of the mean size). Their spread doesn't show this error, and how it's shared among the steps is unknown.", "A random 162 steps were searched again on PET-MAD alone, about three times as hard and from another seed. In rev-vdW-DF2 its top was over 0.1 eV lower (about 14% of a typical barrier) in 24, and that much higher in 11. Only 10 of the lower ones were converged saddles that lead to the products, and those were at most 0.5 eV lower.", "As a test of the program alone, VASP made r²SCAN+rVV10 single points on the same structures for 1099 steps of smaller fragments without spin. Its barriers differed from our DFT code's by a mean 0.004 eV (0.6% of their mean size), and by at most 0.03."], "outcome": "The top is a saddle that was converged on DFT's forces, with a negative curvature along its mode. DFT relaxations from its two sides gave the structures before and after it. Those could stop at 0.05 eV/Å, so either may be a shelf and no true minimum.", "top_above_the_reactants_eV": {"rev-vdW-DF2": 1.02, "r²SCAN+rVV10": 1.12, "optB88-vdW": 1.04, "RPBE": 0.78, "range": "0.34 eV, 34% of their mean size (0.10 eV without RPBE)"}, "reaction_energy_eV": {"rev-vdW-DF2": 0.5, "r²SCAN+rVV10": 0.66, "optB88-vdW": 0.51, "RPBE": 0.01, "range": "0.65 eV, 155% of their mean size (0.16 eV without RPBE)", "signs": "too near zero to tell"}, "rates": {"about": "By transition-state theory, at kT/h over the highest in free energy of the top and the two sides, with no tunnelling, diffusion or count of equivalent paths. Where two fragments meet, a constant is per site, and is to be multiplied by both coverages. The adsorbate's atoms vibrate harmonically on a rigid slab, with imaginary modes and those under 50 cm⁻¹ raised to that, which understates the entropy of what is loosely bound.", "°C": [200, 300, 400], "forward": {"rev-vdW-DF2_zero_point_change_to_the_top_eV": 0.01, "rev-vdW-DF2_prefactor_over_the_top_at_300_°C_per_s": "4.2e+13", "log10_rate_constant_per_s": {"rev-vdW-DF2": [2.6, 4.6, 6.0], "r²SCAN+rVV10": [1.6, 3.7, 5.2], "optB88-vdW": [2.4, 4.4, 5.8], "RPBE": [5.2, 6.7, 7.8], "range": [3.6, 3.0, 2.6], "range_without_RPBE": [1.0, 0.9, 0.8]}}, "backward": {"rev-vdW-DF2_zero_point_change_to_the_top_eV": 0.0, "rev-vdW-DF2_prefactor_over_the_top_at_300_°C_per_s": "6.4e+11", "log10_rate_constant_per_s": {"rev-vdW-DF2": [6.3, 7.2, 7.9], "r²SCAN+rVV10": [7.0, 7.8, 8.4], "optB88-vdW": [6.2, 7.2, 7.8], "RPBE": [3.6, 5.1, 6.1], "range": [3.4, 2.7, 2.3], "range_without_RPBE": [0.8, 0.6, 0.6]}}}, "in_rev-vdW-DF2": {"apart": {"Al(Me-amd)(CH3)*": "Al to 2 Al and 1 Cu; N to 1 Al (×2); C to 1 Al", "Al(CH3)*": "Al to 3 Al and 1 Cu", "Me-amd*": "N to 1 Al (×2)"}, "along_the_path": {"before": {"eV_against_the_top_on_the_structures_mesh": -0.34, "parting_Al1–N16_Å": 2.06, "bonded": "Al to 2 Al and 1 Cu; N to 1 Al (×2)"}, "top": {"eV_against_the_top_on_the_structures_mesh": 0.0, "parting_Al1–N16_Å": 3.34, "bonded": "Al to 2 Al and 1 Cu; N to 1 Al (×2)"}, "after": {"eV_against_the_top_on_the_structures_mesh": -0.24, "parting_Al1–N16_Å": 4.33, "bonded": "Al to 2 Al and 2 Cu; N to 1 Al (×2)"}}, "at_the_top": {"bonds_to_the_slab_Å": {"Al1–Cu(s)": [2.34], "Al1–Al(s)": [2.51, 3.16], "N10–Al(s)": [1.96], "N16–Al(s)": [1.96]}, "own_bonds_Å": {"Al1–C2": 1.98, "C6–N10": 1.47, "N10–C11": 1.34, "C11–C12": 1.51, "C11–N16": 1.35, "N16–C17": 1.47}, "bader_charge_e": "not given, as its basins were doubtful", "work_function_eV": {"clean": 4.09, "with_it": 3.25}, "d_band_centre_of_the_bonded_atoms_when_clean_eV": -3.45, "largest_move_of_a_slab_atom_Å": 0.46, "wavenumbers_cm-1": "13 68 69 74 91 108 119 120 152 173 203 220 222 232 240 246 311 367 440 517 559 598 618 624 631 825 962 1003 1022 1077 1085 1104 1122 1143 1152 1344 1363 1374 1396 1398 1408 1414 1432 1434 1441 1448 1462 1497 2899 2902 2928 2954 2959 2962 2983 2988 3003 3008 3019 3071", "structure_Å": "Al1 0.00 0.00 2.02; C2 0.07 -0.28 3.98; H3 -0.91 -0.61 4.35; H4 0.81 -1.06 4.23; H5 0.33 0.65 4.51; C6 3.92 -1.03 2.88; H7 3.44 -1.15 3.86; H8 3.83 -1.98 2.34; H9 5.00 -0.85 3.02; N10 3.29 0.03 2.08; C11 3.08 1.21 2.67; C12 3.55 1.40 4.09; H13 4.54 0.93 4.23; H14 3.65 2.45 4.35; H15 2.87 0.92 4.81; N16 2.48 2.23 2.04; C17 1.97 3.33 2.88; H18 2.76 4.05 3.17; H19 1.23 3.89 2.30; H20 1.47 2.95 3.79; Al(s) -2.05 -1.09 -0.13; Cu(s) 0.40 -0.99 -0.07; Al(s) -0.66 1.63 0.22; Al(s) 2.86 -0.58 0.26; Al(s) 2.63 2.79 0.17"}}, "doubts": ["Some of these results are doubtful; see the notes after them."], "notes_on_the_results": {"doubts": ["On a rigid slab the saddle has no imaginary mode, so its lowest one is left out of the rates."]}, "run_times": ["a search for a fragment's poses with the learned potential PET-MAD (135 atoms): 1,191 s on 16 vCPUs (AMD EPYC).", "a search for a step's saddles with the learned potential PET-MAD (135 atoms): 2,750 s on 16 vCPUs (Intel Xeon).", "rev-vdW-DF2 search for a saddle and its ends in our DFT code, with the learned potential PET-MAD choosing the steps (135 atoms): 4,959 s on 16 vCPUs (Intel Xeon).", "rev-vdW-DF2 relaxation of a slab in our DFT code (115 atoms): 109 s on 16 vCPUs (Intel Xeon).", "rev-vdW-DF2 single point on a slab in our DFT code, with a search for lower electronic states, 3 runs (115 to 135 atoms): 36 to 1,447 s each on 16 vCPUs (AMD EPYC, Intel Xeon).", "r²SCAN+rVV10 single point on a slab in our DFT code, with a search for lower electronic states, 2 runs (115 to 135 atoms): 228 to 840 s each on 16 vCPUs (AMD EPYC, Intel Xeon).", "optB88-vdW single point on a slab in our DFT code, with a search for lower electronic states, 2 runs (115 to 135 atoms): 85 to 135 s each on 16 vCPUs (AMD EPYC, Intel Xeon).", "RPBE single point on a slab in our DFT code, with a search for lower electronic states, 2 runs (115 to 135 atoms): 61 to 85 s each on 16 vCPUs (AMD EPYC).", "searches for saddles and their ends with a learned potential, and not DFT (135 atoms): 33 s on one shared H100.", "rev-vdW-DF2 force constants of an adsorbate by finite differences in our DFT code, 4 runs (135 atoms): 642 to 2,632 s each on 16 vCPUs (AMD EPYC, Intel Xeon)."]}